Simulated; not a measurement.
{"formula": "LaFe10Si2", "space_group": "Immm", "property": "electric field gradients and quadrupole couplings", "method": {"name": "r²SCAN", "program": "dft", "known_error": "In our tests on 74 crystals, none a known magnet or with a U, 83 quadrupole couplings lay typically 10% from the measured ones, but small ones can be far off, and in four salts with nearly degenerate d orbitals Fe's Mössbauer splittings were mostly 1.6 to 3 times too large."}, "notes": ["The gradients are for atoms at rest. Vzz is the tensor's principal value of largest size. A coupling is the size of eQVzz/h, for the isotope's tabulated quadrupole moment Q (Stone, IAEA, INDC(NDS)-0833, 2021). A site's number counts its element's sites in the structure's order.", "The gradients are those of the magnetic state, whose order, uneven filling of the orbitals or slight distortion can give a site a gradient or an asymmetry that the structure's symmetry forbids. Where it makes a site's atoms differ, the largest is given. An NQR line leaves out the hyperfine field of that order, which would split it.", "The remaining notes are on the crystal's structure and ground state.", "r²SCAN puts the magnetic metals Cr, Fe and Co too low in energy beside many of their compounds, so one that has been made can seem unstable, most of all where that element is among its competing phases.", "r²SCAN can give a metal moments that are too large, or that the real one lacks, and can choose the wrong order."], "caution": "Some of these results are doubtful; see the notes after them.", "values": {"sites": {"La": {"Vzz_1e21_V_per_m2": 11.5, "asymmetry": 0.09, "Vzz_axis": "along a", "isotope": "139La", "quadrupole_coupling_size_MHz": 57.3, "highest_NQR_line_MHz": 12.3}, "Fe1": {"Vzz_1e21_V_per_m2": -1.16, "asymmetry": 0.81}, "Fe2": {"Vzz_1e21_V_per_m2": -6.66, "asymmetry": 0.9}, "Fe3": {"Vzz_1e21_V_per_m2": -4.52, "asymmetry": 0.91}, "Fe4": {"Vzz_1e21_V_per_m2": -5.36, "asymmetry": 0.84}, "Si": {"Vzz_1e21_V_per_m2": -2.44, "asymmetry": 0.97}}}, "structure": {"cell": {"a": 4.766, "b": 8.51, "c": 8.6}, "sites": [["La", "2a", 0, 0, 0], ["Fe", "4g", 0, 0.3583, 0], ["Fe", "4h", 0, 0.2746, 0.5], ["Fe", "4i", 0, 0, 0.3615], ["Fe", "8k", 0.25, 0.25, 0.25], ["Si", "4j", 0.5, 0, 0.2428]], "relaxed_in": "r²SCAN", "starting_structure": "a guess, made by putting other elements into another crystal's structure, and relaxing or resizing it with learned potentials"}, "ground_state": {"method": "r²SCAN", "program": "dft", "energy_above_hull_meV_per_atom": 79, "magnetic_order": "ferromagnetic"}, "notes_on_the_results": {"notes": ["At Fe1, Fe2, Fe3, Fe4 and Si, a coarser mesh of k-points may change the gradient by up to a quarter, or by 0.04 × 10²¹ V/m² where it is small.", "Where the asymmetry is near 1, Vzz's sign and axis say little."]}, "run_times": {"this_property": ["r²SCAN single point with electric field gradients, 2 runs (13 atoms, spin-polarised): 50 s (540 k-points) and 2.7 min (1,215 k-points) on 16 vCPUs (AMD EPYC)."]}}